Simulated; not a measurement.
{"formula": "ZrSe5", "space_group": "Cmcm", "property": "surface energy and work function", "of": {"face": "(0 4 1)", "terminations": ["Se, with half a plane of Se at 0.64 Å, Se at 1.39 Å, Zr at 1.88 Å, Se at 2.66 Å, Se at 3.32 Å, half a plane of Se at 3.46 Å, Se at 3.56 Å, Se at 3.82 Å, 2 Se at 3.94 Å and Se at 4.72 Å beneath it as cut", "Se, with half a plane of Se at 0.64 Å, Zr at 1.88 Å, Se at 3.32 Å, half a plane of Se at 3.46 Å, Se at 3.56 Å, Se at 3.82 Å, 2 Se at 3.94 Å and Se at 4.72 Å beneath it as cut"]}, "method": {"name": "r²SCAN+rVV10 on a slab", "program": "dft", "known_error": "In our r²SCAN tests, work functions were 0.2 eV too low on average and up to 0.7 (37 faces of 16 crystals), and five elements' mean surface energies within 21% of measurement; compounds' are untested."}, "notes": ["The surface stress is rough: in our test on one face of a metal, it went from 0.8 to 1.9 N/m with the mesh and the thickness.", "Layers, chains or molecules can stay where the learned potential left them, with forces under the limit, so the outer atoms' moves are unsure.", "The cut isn't flat, but goes round some atoms.", "The cut breaks 1.1 Zr–Se (2.77 Å) bonds per nm², besides 2.1 Se–Se (3.04 Å) contacts, for the two new faces together.", "The slab's two sides differ, so its energy and stress are their means, and any pair of numbers is in the order of the terminations.", "The slab is bare and stoichiometric. A learned potential (PET-OMat) chose its cut and starting positions, from which r²SCAN+rVV10 relaxed it, with its middle held. A reconstruction may have been missed, and no other thickness was tried."], "caution": "Some of these results are doubtful; see the notes after them.", "values": {"mean_surface_energy_J_per_m2": 0.25, "work_function_eV": [5.43, 5.14], "mean_tensile_surface_stress_averaged_over_directions_N_per_m": 0.1, "outer_atoms_move_out_from_slab_middle_A": [{"Se": -0.1}, {"Se": -0.04}]}, "structure": {"cell": {"a": 3.705, "b": 13.807, "c": 12.355}, "sites": [["Zr", "4c", 0, 0.1762, 0.25], ["Se", "4c", 0, 0.8222, 0.25], ["Se", "8f", 0, 0.2825, 0.0601], ["Se", "8f", 0, 0.441, 0.6541]], "relaxed_in": "r²SCAN+rVV10", "starting_structure": "a calculated one, made by putting other elements into a structure from the Materials Project or the Crystallography Open Database and relaxing it with the learned potential PET-OMat", "slab": {"atoms": 48, "thickness_A": 13.3, "surface_cell": {"a": 3.7, "b": 25.72, "gamma": 85.9}}}, "ground_state": {"method": "r²SCAN+rVV10", "program": "dft", "energy_above_hull_meV_per_atom": 37, "magnetic_order": "none"}, "notes_on_the_results": {"notes": ["The slab has a gap of 0.17 eV, at whose middle the Fermi level is taken.", "Another cut of this face, which the learned potential puts about as low or lower, wasn't calculated to the end or failed a check.", "The remaining notes are on the crystal's structure and ground state.", "The ground state's bands, in r²SCAN+rVV10, touch or overlap only slightly, and that functional can close a real gap."]}, "run_times": {"this_property": ["The learned potential PET-OMat, first guess at the structure, which DFT may not use (12 atoms): 8 s on 4 vCPUs (AMD EPYC).", "The learned potential PET-OMat, screening and relaxations of candidate slabs, 3 runs (at most 128 atoms): from 59 s (1 face) to 4.8 min (13 faces) on 16 vCPUs, summing to 9.1 min.", "r²SCAN+rVV10 relaxation in a fixed cell, 6 runs (cell with vacuum): from 24 s (24 atoms, 30 k-points, 5 steps) to 4.1 min (48 atoms, 20 k-points, 10 steps) on 16 vCPUs (AMD EPYC), summing to 14 min.", "r²SCAN+rVV10 single point, 10 runs: from 28 s (12 atoms, 750 k-points) to 3.9 min (48 atoms, 45 k-points, cell with vacuum) on 16 vCPUs (AMD EPYC), summing to 15 min.", "r²SCAN+rVV10 single point with band energies, 5 runs (cell with vacuum): from 39 s (24 atoms, 75 k-points, bands at 21 k-points) to 3.9 min (48 atoms, 45 k-points, bands at 14 k-points) on 16 vCPUs, summing to 11 min.", "Together these used 13 vCPU-hours.", "These runs were for 6 cuts of its faces together."]}}